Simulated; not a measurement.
{"formula": "Fe3Sb(PO4)6", "space_group": "R3", "property": "plasma frequency and Fermi velocity", "method": {"name": "r²SCAN+U (U = 2.5 eV on Fe)", "program": "The DFT code and BoltzTraP2 26.3.1", "known_error": "In our tests on 28 metals, its plasma frequencies missed the measured ones by 13% in the median and were mostly too high, most of all in the magnets Fe and FeSn, at 1.7 and 2.6 times the measured."}, "notes": ["BoltzTraP2 interpolated the bands from 226 irreducible k-points. The sums over the Fermi surface are at 300 K, without spin–orbit coupling. The plasma frequency is Drude's, unscreened. All electrons are taken to have one mean free path λ, which isn't calculated. Correlations that make electrons heavier are left out.", "These figures depend on the U, and this method can leave a real Mott insulator metallic.", "These are the figures of the magnetic order that is given, and can change much with that order.", "The remaining notes are on the crystal's structure and ground state.", "r²SCAN+U can choose the wrong magnetic order, or give one to a crystal that really has none."], "caution": "Some of these results are doubtful; see the notes after them.", "values": {"plasma_frequency_eV": 0.51, "rms_fermi_velocity_1e5_m_per_s": 0.81, "resistivity_times_mean_free_path_1e-16_ohm_m2": 169, "lowest_plasma_frequency_eV": 0.33, "highest_plasma_frequency_eV": 0.75, "resistivity_times_mean_free_path_along_best_axis_1e-16_ohm_m2": 84.6, "resistivity_times_mean_free_path_along_worst_axis_1e-16_ohm_m2": 339, "spin_polarisation_of_current_percent": -100}, "structure": {"cell": {"a": 8.402, "c": 22.066}, "sites": [["Fe", "3a", 0, 0, 0], ["Fe", "3a", 0, 0, 0.218], ["Fe", "3a", 0, 0, 0.5082], ["Sb", "3a", 0, 0, 0.7199], ["P", "9b", 0.052, 0.3824, 0.2768], ["P", "9b", 0.0431, 0.6645, 0.7784], ["O", "9b", 0.0242, 0.2032, 0.9482], ["O", "9b", -0.0287, 0.8013, 0.7729], ["O", "9b", 0.006, 0.8114, 0.0535], ["O", "9b", 0.0778, 0.2158, 0.5599], ["O", "9b", 0.0926, 0.2291, 0.2646], ["O", "9b", 0.1407, 0.4714, 0.3382], ["O", "9b", 0.1939, 0.7446, 0.124], ["O", "9b", 0.1865, 0.735, 0.829]], "relaxed_in": "r²SCAN+U (U = 2.5 eV on Fe)", "starting_structure": "a calculated one from the Alexandria database"}, "ground_state": {"method": "r²SCAN+U", "program": "dft", "energy_above_hull_meV_per_atom": 121, "magnetic_order": "ferrimagnetic"}, "notes_on_the_results": {"notes": ["The plasma frequency is 0.33 eV in the ab plane and 0.75 along c, with a root mean square of 0.51.", "The resistivity times λ is 339 × 10⁻¹⁶ Ω m² in the ab plane and 84.6 along c, with a harmonic mean of 169.", "The mean plasma frequency is 0.00 eV for the majority spin and 0.51 eV for the minority spin, which add in squares. In these sums the two spins have 0.00 and 0.20 states per eV and atom. With one relaxation time, the current's spin polarisation is 100%, in favour of the minority spin.", "In this method it has few carriers, whose number rests on a slight overlap of the bands, so these figures are only rough.", "The remaining notes are on the crystal's structure and ground state.", "The Fe ions lie on a symmetry axis and, by a rough count from the net moment, may have their d level partly filled. Uniform strains that split it led to no clearly lower state, but no run started from a Jahn–Teller distortion that alternates from ion to ion. So r²SCAN+U could have missed a gap that needs such a distortion, or an order of the orbitals or charges.", "The crystal comes out as a metal with its U, which suits insulators: a U favours moments, and an order of charges or orbitals that would open a gap can be missed."]}, "run_times": {"this_property": ["r²SCAN+U single point with band energies, 5 runs (34 atoms, 6×6×6 k-mesh, spin-polarised): from 1.8 min (bands at 40 k-points) to 4.5 min (bands at 320 k-points) on 16 vCPUs (AMD EPYC), summing to 15 min.", "BoltzTraP2, band interpolation and Boltzmann transport, 3 runs (34 atoms, 15 bands): from 3 s (40 irreducible k-points) to 4 s (226 irreducible k-points) on 4 vCPUs (AMD EPYC), summing to 10 s.", "Together these used 4.0 vCPU-hours."]}}